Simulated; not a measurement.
{"formula": "CaYP7O20", "space_group": "C2/c", "property": "lattice thermal conductivity", "of": {"temperature_K": 600}, "method": {"name": "the phonons' Boltzmann equation with three-phonon, four-phonon and isotope scattering, and wave-like tunnelling between branches, on forces from r²SCAN", "program": "The DFT code, phono3py 4.13 and FourPhonon 1.3, with our own scripts for the force constants", "known_error": "In our tests near 300 K, some in PBEsol, crystals that were too anharmonic for this method or had imaginary modes came out at 0.3 to 4 times the measured value."}, "notes": ["The crystal is taken as perfectly ordered, and any mixing of its elements on one kind of site, as in a solid solution, would usually lower the conductivity, and greatly if their masses differ widely.", "An element's sites are numbered in the order in which the structure lists them.", "Wavevectors q are in the reciprocal axes of the conventional cell.", "The remaining notes are on the crystal's structure and ground state.", "The gap in r²SCAN is typically 20 to 30% too narrow, by our tests."], "caution": "Some of these results are doubtful; see the notes after them.", "values": {"conductivity_W_per_m_K": null}, "structure": {"cell": {"a": 24.846, "b": 6.9, "c": 10.728, "beta": 107.54}, "sites": [["Ca", "4a", 0, 0, 0], ["Y", "4c", 0.25, 0.25, 0], ["P", "4e", 0, 0.6428, 0.25], ["P", "8f", 0.0874, 0.3683, 0.2424], ["P", "8f", 0.1401, 0.121, 0.4617], ["P", "8f", 0.1784, 0.4273, 0.6702], ["O", "8f", 0.0112, 0.2581, 0.6392], ["O", "8f", 0.0521, 0.4922, 0.3123], ["O", "8f", 0.0558, 0.217, 0.156], ["O", "8f", 0.0818, 0.0658, 0.4504], ["O", "8f", 0.1155, 0.4795, 0.6721], ["O", "8f", 0.139, 0.296, 0.3589], ["O", "8f", 0.1691, 0.2242, 0.5994], ["O", "8f", 0.1817, 0.024, 0.9449], ["O", "8f", 0.1957, 0.426, 0.0887], ["O", "8f", 0.2148, 0.3954, 0.8062]], "relaxed_in": "r²SCAN", "starting_structure": "a calculated one from the Materials Project"}, "ground_state": {"method": "r²SCAN", "program": "dft", "energy_above_hull_meV_per_atom": 3, "magnetic_order": "none"}, "notes_on_the_results": {"notes": ["The conductivity isn't settled, since the calculation gives its phonons a mean width of 24.3% of their frequencies, counting none as over 100%, which is too wide for the method, whose limit is 8%. That width may be the method's error, since the crystal has stiff bonds, with phonons up to 1380 cm⁻¹, and where such bonds swing, as in a molecular ion, this method can overstate four-phonon scattering. Without four-phonon scattering, whose calculated rates are unsure once they are so high, the mean width would be 5.7%. The fitted force constants give no imaginary phonon.", "The solution itself came to 1.11 W/(m K), as a mean over directions. That and the figures below may be far off, and count as no values. In our tests, crystals that were too anharmonic mostly came out at 0.4 to 0.9 times their measured conductivities, but CuI at 4 times. The force constants were fitted to the forces in 70 randomly displaced supercells, with Born charges found by perturbation theory with r²SCAN.", "By direction, the solution came to 1.17 W/(m K) along a, 1.01 along b and 1.20 along c, and its principal values are 1.01, 1.09 and 1.23. The lowest lies along b.", "The heat capacity is 2.31 MJ/(m³ K). In displacements as large as classical thermal motion's, the cubic forces are 18% of the harmonic ones. The strongest bonds set that figure, which says little of a loosely held atom. Over all the modes, most of which carry little heat, the phonons' widths are on average 24.3% of their frequencies, and would be 5.7% without four-phonon scattering. Four-phonon collisions make 54% of the scattering of those that carry the heat.", "Half of the heat is carried by phonons below 227 cm⁻¹, and nine tenths below 788, in a spectrum that reaches 1380 and whose widest gap runs from 793 to 933. Half is carried by free paths of over 0.21 nm, in modes that hold 8.2% of the heat capacity. Half is carried by phonons that are faster than 1.1 km/s, and half by those that live longer than 0.21 ps. These medians follow whichever modes still carry the heat, so more scattering can raise them.", "By frequency, in steps of 200 cm⁻¹ from zero, the shares of the heat are 46, 20, 20, 4, 4 and 3%, with 2% above 1200. By branch, counted from the lowest at each wavevector, the first 6 carry 8, 10, 3, 1, 1 and 0%, and the other 168 together 76%.", "These are the 8 modes with the largest shares of the heat on this mesh of 90 wavevectors, each with its number of equivalent wavevectors, its frequency, speed and lifetime, and their joint share: branch 1 at q = (1/3, 0, 0), ×2, 16 cm⁻¹, 4.0 km/s, 3.2 ps, 6.3%; branch 2 at q = (1/3, 0, 0), ×2, 17 cm⁻¹, 3.5 km/s, 2.4 ps, 3.5%; branch 2 at q = (1/3, 1/5, 0), ×4, 32 cm⁻¹, 3.0 km/s, 0.41 ps, 2.1%; branch 2 at q = (0, 1/5, 0), ×2, 33 cm⁻¹, 2.4 km/s, 0.72 ps, 1.4%; branch 2 at q = (2/3, 0, 0), ×2, 31 cm⁻¹, 3.5 km/s, 0.58 ps, 1.0%; branch 3 at q = (1/3, 1/5, 0), ×4, 37 cm⁻¹, 2.2 km/s, 0.31 ps, 0.9%; branch 1 at q = (0, 0, 1/3), ×2, 31 cm⁻¹, 3.5 km/s, 0.19 ps, 0.8%; branch 97 at q = (1/3, 0, 0), ×2, 476 cm⁻¹, 3.1 km/s, 0.42 ps, 0.6%. The modes nearest Γ also stand for the longer waves that the mesh misses, so their shares, and those of the lowest frequencies, depend on the mesh. The four-phonon rates are sampled at random, so the lifetime and share of a mode that is scattered mostly that way can be far off.", "It would be 20% higher without four-phonon scattering, the same with one isotope of each element, and the same by relaxation times, which treat every collision as resisting the flow. Tunnelling between modes gives 94% of it, or 1.0 W/(m K), which is left out of the shares of the heat above. In grains of 100 nm, whose walls scatter every phonon, it is 1.11 W/(m K), or 100% as much. That includes 1.0 W/(m K) of tunnelling, which was calculated again with the walls' scattering added to the modes' widths. Of the heat in those grains, tunnelling aside, half is carried below 230 cm⁻¹ and nine tenths below 789, and the lowest three branches carry 21%. With tunnelling, the conductivity within such a grain is 1.17 W/(m K) along a, 1.01 along b and 1.20 along c. Tunnelling isn't calculated again for the mean values without four-phonon scattering and with one isotope of each element, but is held at 1.0 W/(m K).", "By the fitted force constants, the lowest optical mode at Γ is 34 cm⁻¹, with 80% of its kinetic energy on O (16% on O1 and 15% on O4) and 20% on P; and the lowest mode of the waves that double the cell, at q = (1/2, 1/2, 0), is 29 cm⁻¹, with 76% of its kinetic energy on O (17% on O5 and 12% on O4) and 15% on P. Under 40 cm⁻¹ the fit can be off by tens of cm⁻¹, and can hide a weak instability. A mode can be low because its atoms are heavy, so these shares needn't show which atom is held most loosely.", "At 600 K its phonons are strongly damped. Heat then also shifts their frequencies, which is left out, and can change the value by a third or more. The widths and the four-phonon share may be too high, and the conductivity too low, since the crystal has stiff bonds, with phonons up to 1380 cm⁻¹, and where such bonds swing, as in a molecular ion, this method can overstate four-phonon scattering.", "A separate calculation of its harmonic spectrum, by frozen waves, found no imaginary mode at its own wavevectors."]}, "run_times": {"this_property": ["Drawing of randomly displaced supercells: 12 s on 4 vCPUs (Intel Xeon).", "r²SCAN single point, 74 runs: from 8 s (174 atoms, 1 k-point) to 2.0 min (290 atoms, 2 k-points) on 16 vCPUs, summing to 37 min.", "r²SCAN DFPT permittivity and Born charges with their ground state (58 atoms, 15 k-points, further k-points of its own for the field's response): 41 s on 16 vCPUs (AMD EPYC).", "phono3py and FourPhonon, phonon Boltzmann transport with three-phonon scattering and randomly sampled four-phonon processes, after a fit of force constants to given forces (58 atoms, 90 three-phonon q-points): 30 min on 32 vCPUs (AMD EPYC).", "Together these used 26 vCPU-hours."]}}